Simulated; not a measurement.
{"formula": "CaIn2As2", "space_group": "P6_3/mmc", "property": "band gap under pressure", "method": {"name": "r²SCAN+rVV10, from cells of slightly less and more volume with the shape and atoms relaxed, at 0 K", "program": "dft", "known_error": "In our tests of r²SCAN on nine mostly stiff crystals without moments, the gap's dE/d ln V was on average 1.0 eV from the measured one and its dE/dP 7 meV per GPa, though a soft crystal's error per GPa can be many times that."}, "caution": "The crystal's structure or ground state is in some doubt; see the notes after the results.", "structure": {"cell": {"a": 4.154, "c": 17.7}, "sites": [["Ca", "2a", 0, 0, 0], ["In", "4f", "1/3", "2/3", 0.1714], ["As", "4f", "1/3", "2/3", 0.6024]], "relaxed_in": "r²SCAN+rVV10", "starting_structure": "a calculated one, made by putting other elements into a structure from the Materials Project or the Crystallography Open Database and relaxing it with the learned potential PET-OMat"}, "values": {"gap_slope_with_pressure_meV_per_GPa": 102, "gap_slope_with_log_volume_eV": -5.66, "least_direct_gap_slope_with_log_volume_eV": -5.66, "hydrostatic_bulk_modulus_GPa": 55.3}, "ground_state": {"method": "r²SCAN+rVV10", "program": "dft", "energy_above_hull_meV_per_atom": 0, "band_gap_eV": 0.39, "magnetic_order": "none"}, "notes_on_the_results": {"notes": ["With 1% less and more volume (steps of 0.01 in ln V), and the shape and atoms relaxed, the pressure changes by +0.56 and −0.54 GPa, which is a bulk modulus of 55.3 GPa. Each 1% of volume changes a by 0.33% and c by 0.34%.", "The r²SCAN+rVV10 gap changes by +57 meV when squeezed and by −56 meV when stretched, so dE/d ln V is −5.66 eV and dE/dP is 102.4 meV per GPa.", "The gap stays direct, so the least direct gap has nearly the same slope.", "The remaining notes are on the crystal's structure and ground state.", "In r²SCAN+rVV10, a gap as narrow as this crystal's is often half the real one, or less."]}, "run_times": {"this_property": ["r²SCAN+rVV10 relaxation in a fixed cell, 5 runs (10 atoms, 243 k-points): from 7 s (3 steps) to 12 s (4 steps) on 16 vCPUs (AMD EPYC), summing to 41 s.", "r²SCAN+rVV10 single point with band energies, 3 runs (10 atoms, 128 k-points, bands at 26 k-points): 15 to 16 s each on 4 vCPUs (AMD EPYC), summing to 46 s.", "Together these used 14 vCPU-minutes."]}}